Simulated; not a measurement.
{"formula": "Hf4TiZn5", "space_group": "P4/mmm", "property": "magnetic ground state among collinear orders", "method": {"name": "r²SCAN", "program": "dft", "known_error": "On metals with no moment on V to Ni or in an f shell in our tests, it told rightly whether a magnet has a net moment or is an antiferromagnet in 4 of 7, gave moments to 7 of 18 that have no magnetic order, and made weak magnets' moments several times too large. Its competing phases and elements may have used any of our builds. Put on one zero, their energies agreed within 0.13 meV per atom in nine of ten, but about one magnetic run in fifty ended in another state."}, "notes": ["The moments are spins alone, and a site's is that within a sphere whose radius is about 0.4 of its atom's shortest bond.", "The values with spin–orbit coupling rest on a further run, with no atom moved and the spins started along c. All the others leave it out."], "caution": "Some of these results are doubtful; see the notes after them.", "structure": {"cell": {"a": 3.249, "c": 16.251}, "sites": [["Hf", "2g", 0, 0, 0.1934], ["Hf", "2g", 0, 0, 0.3978], ["Ti", "1a", 0, 0, 0], ["Zn", "1d", 0.5, 0.5, 0.5], ["Zn", "2h", 0.5, 0.5, 0.0896], ["Zn", "2h", 0.5, 0.5, 0.2955]], "relaxed_in": "r²SCAN", "starting_structure": "a calculated one from the Alexandria database"}, "values": {"magnetic_order": "antiferromagnetic", "kind_of_order_is_decided_in_this_method": false, "net_moment_μB_per_formula_unit": 0.0, "site_moments_μB": {"Ti": [0.32, -0.32]}, "with_spin_orbit": {"sizes_of_spin_moments_μB": {"Ti": 0.37}}, "without_it_on_the_same_k_points": {"sizes_of_spin_moments_μB": {"Ti": 0.39}}, "list_of_orders": [{"order": "the ground state's order (spins opposed in half of the Ti–Ti pairs at 3.24 Å and all at 16.31 Å)", "energy_meV_per_magnetic_atom": -1.7}, {"order": "spins opposed in half of the Ti–Ti pairs at 3.24 Å and none at 16.31 Å", "energy_meV_per_magnetic_atom": -1.5}, {"order": "no moments", "energy_meV_per_magnetic_atom": 0}]}, "ground_state": {"method": "r²SCAN", "program": "dft", "energy_above_hull_meV_per_atom": 18}, "notes_on_the_results": {"notes": ["By their coarse meshes of k-points, the list's energies can be several meV off.", "The magnetic order is undecided, since the lowest states are too close to rank with confidence. The values are for one of them. Spins are opposed in half of the Ti–Ti pairs at 3.25 Å and in all at 4.60 Å. The spins form alternating (101) layers, 3.2 Å apart. Only some starts reach its moments, and DFT often gives such a metal moments that the real one lacks, so this one's may not be real.", "This is the lowest state found from eight collinear starts. The list's distances and energies, per Ti, are from rougher runs with fewer k-points, on the structure relaxed from parallel spins. With the two compared states relaxed and with the full k-points, this state lies 1.1 meV per Ti below the state without moments."]}}